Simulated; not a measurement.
{"formula": "SrMnBi2", "space_group": "I4/mmm", "property": "dilute substitutional solute", "of": {"solute": "Sn"}, "method": {"name": "r²SCAN+rVV10 supercell, relaxed in a fixed cell and corrected for its strain", "program": "dft", "known_error": "In pure non-magnetic metals, plain r²SCAN missed 22 measured heats of solution by 0.13 eV on average and up to 0.5, 32 changes of volume by 0.6 Å³ and up to 3.8, with transition metals' the worst, and 18 bindings with a vacancy by 0.07 eV and up to 0.2, and all three heats at saturation were 0.3 to 0.7 eV too high; no compound was checked; no magnet was checked in this functional."}, "notes": ["One atom of Sn took the place of one of Bi or Sr or Mn in an antiferromagnetic supercell of 48 atoms that repeats every 10.2 Å, and the atoms were relaxed in the fixed cell. Each of four unlike sites was calculated.", "An element's sites are numbered in the order in which the structure lists them.", "The values leave out spin–orbit coupling.", "The remaining notes are on the crystal's structure and ground state.", "A real form can lie above another if it is made at high pressure or temperature. DFT can also misrank two forms, as r²SCAN puts rutile above anatase, and hcp Co above bcc.", "r²SCAN+rVV10 can give a metal moments that are too large, or that the real one lacks, and can choose the wrong order."], "caution": "The crystal's structure or ground state is in some doubt; see the notes after the results.", "structure": {"cell": {"a": 4.54, "c": 23.213}, "sites": [["Sr", "4e", 0, 0, 0.1147], ["Mn", "4d", 0, 0.5, 0.25], ["Bi", "4c", 0, 0.5, 0], ["Bi", "4e", 0, 0, 0.3243]], "relaxed_in": "r²SCAN+rVV10", "starting_structure": "a measured one from the Crystallography Open Database"}, "values": {"replaces": "Bi", "site": ["Bi", "4c", 0, 0.5, 0], "heat_of_solution_from_its_element_eV": 0.14, "chemical_potential_of_the_replaced_atom_for_that_heat_from_its_element_eV": -0.29, "heat_of_solution_at_saturation_eV": 0.26, "change_of_volume_Å3_per_solute_atom": -3.0, "solute_moment_μB": 0.1}, "ground_state": {"method": "r²SCAN+rVV10", "program": "dft", "energy_above_hull_meV_per_atom": 12, "magnetic_order": "antiferromagnetic"}, "notes_on_the_results": {"notes": ["Its heat of solution on Bi1 is 0.14 eV, counted from grey Sn (space group Fd-3m). That is for the growth of the host that favours the solute most, with a chemical potential, counted from the element at 0 K, of −0.29 eV for Bi, in equilibrium with elemental Mn and solid Sr₁₄MnBi₁₁ from the Materials Project. The heat would be 0.20 eV on Bi2, 0.64 eV on Sr and 1.21 eV on Mn, in the growth that favours each. So those differences needn't be site preferences. The Sn prefers the site of Bi1 to that of Sr by 0.98 eV where the host is grown poorest in Bi, the site of Bi1 to that of Sr by 0.21 eV where it is poorest in Sr, and the site of Bi1 to that of Sr by 0.31 eV where it is poorest in Mn. At saturation the heat on Bi1 is 0.26 eV, with chemical potentials, counted from the elements at 0 K, of 0.00 eV for Sn and −0.18 eV for Bi, in equilibrium with solid Sr₂Bi₃ from the Materials Project, solid Mn₃Sn₂ from the Materials Project and solid Sr₁₄MnBi₁₁ from the Materials Project. The higher the heat at saturation, the less dissolves. r²SCAN+rVV10 puts grey tin about 0.1 eV too low beside the metal, which raises a heat that is counted from it.", "With the Sn on Bi1, relaxing moves the nearest atoms: 4 Bi by 0.08 Å inwards on average; 4 Sr by 0.04 Å outwards. The Sn stays on the site, and as nearest neighbours has 4 Bi at 3.13 Å and 4 Sr at 3.54 Å. By the cell's stress and the host's bulk modulus, each atom of Sn would shrink the crystal by 3.0 Å³, or 10% of a mean atom's volume. The Sn has a moment of 0.15 μB. A real solute's may fluctuate or be screened, which this calculation can't show, and its size and heat depend on it. The cell has a net moment of 0.84 μB, along the solute's.", "On Bi2 the Sn would change the volume by −4.2 Å³, has next to no moment, and has 4 Mn at 2.75 Å. On Sr it would change the volume by +0.6 Å³, has next to no moment, and has 8 Bi at 3.19 to 3.73 Å and 4 Mn at 4.24 Å. On Mn it would change the volume by +11.2 Å³, has next to no moment, and has 4 Mn at 3.01 to 3.39 Å and 4 Bi at 3.04 to 3.10 Å.", "No site between the atoms was calculated. Each cell was relaxed again after the Sn had been pushed 0.3 Å off its place, so that no symmetry could hold it. That gained no more than 0.02 eV. A lower form may still have been missed. Zero-point motion and the entropy of vibrations are left out.", "The remaining notes are on the crystal's structure and ground state.", "The crystal lies 12 meV per atom above another structure of this formula, one from the Materials Project in space group I4/mmm too but with its atoms arranged differently."]}, "run_times": {"this_property": ["Choice of a supercell: 3 s on 16 vCPUs (AMD EPYC).", "r²SCAN+rVV10 single point, 8 runs (spin-polarised): from 44 s (8 atoms, 720 k-points) to 23 min (48 atoms, 120 k-points) on 16 vCPUs, summing to 74 min.", "r²SCAN+rVV10 relaxation in a fixed cell, 12 runs (48 atoms, 12 k-points, spin-polarised): from 1.7 min (5 steps) to 11 min (15 steps) on 16 vCPUs, summing to 44 min.", "Together these used 32 vCPU-hours.", "Its runs, timed or not, include those on the perfect crystal, but not any shared ones behind its elements' energies and its competing phases."]}}